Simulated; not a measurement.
{"title": "The residual resistivity of RhAl (CsCl type) with a long-range order of 0.91", "composition, at.%": {"Rh": 50.0, "Al": 50.0}, "the perfect crystal": "RhAl (CsCl type), Pm-3m (221)", "series": ["The residual resistivity of RhAl (CsCl type) as it loses its order", "The residual resistivity of aluminides with a long-range order of about 0.9"], "method": "The Kubo–Greenwood formula, summed by our own script on the levels and velocities of plane-wave PAW DFT in VASP 6.6.1, in r²SCAN, PBEsol and LDA, all on structures that PBEsol relaxed at 400 eV on 2×2×2 k-points. Each method has one self-consistent run on each cell, on 8 other inequivalent k-points, at 400 eV, with a Gaussian smearing of 0.1 eV and the PBE PAW datasets Al and Rh. The runs have no spin, and no moments were tried. A periodic cell conducts perfectly by itself, so each one's conductivity, as a mean over directions, was summed with an added scattering rate η of 0.1 to 0.5 eV (a Lorentzian's half width), and fitted to 1/(ρ + aη) + cη. The result is the cells' mean ρ, and the extrapolation is our own. The atoms are at rest, so it leaves out phonons, as well as grain boundaries, surfaces, spin–orbit coupling and localisation beyond the cell.", "structures found by": "Three supercells of different shapes each had 106 Rh and 106 Al sites. In each, 5 random atoms of each element swapped places. The long-range order is 1 less the shares of each element's sites that hold the other, so that 0 is random. Each cell was shaken and relaxed on the learned potential PET-MAD, and PBEsol then relaxed its atoms and its cell. The disorder is frozen in, and wasn't annealed. We didn't calculate whether the crystal would hold so much, or would hold it in this form, so a real film may instead have other defects, clusters or a second phase.", "our tests": "We compared about 680 of our results with about 3 defects for each 100 sites, in PBEsol, with the dilute limit by another method and program, which they needn't match exactly. In hosts with ample carriers, about 530 defects with no spin gave a median of 0.99 times that limit, with four fifths between 0.78 and 1.22 times, and all between 0.3 and 2.5. Another 70 weak scatterers, whose limit is under 5 µΩ·cm, gave 0.8 to 2.3 times, and 34 that were run with spin 0.2 to 1.9. In semimetals and other hosts with few carriers, 46 gave 0.1 to 3.3 times. That leaves out the cases that we call unresolved and ten whose guests lay in another place, and no larger amount was compared. The functionals share these errors, so their spread is no bound on them.", "lab check": "This method narrowly passed its lab check on crystals. r²SCAN (or PBEsol, for three with moments) was off by a factor of 1.32 on average, where our limit for passing is 1.35, against the measured residual resistivities of 21 crystals with 2 to 26% of vacancies or solutes. It gave 0.6 to 1.3 times the measured value, but 3.5 times for one nitride whose perfect crystal is unstable. It put in the right order all ten pairs that differ only in amount, and whose measured values differ by over 20%. None had interstitials or exchanged atoms, and none was of NiAl, TiN, Ru, Mo, Rh or Ir.", "results": {"r²SCAN": {"the residual resistivity, in µΩ·cm": 167, "the same from each cell alone, µΩ·cm": [175, 182, 144], "the same from η of 0.2 to 0.6 eV, µΩ·cm": 172, "the same for the perfect crystal, which should give zero, µΩ·cm": 0.7, "states at the Fermi level, per eV and atom": 0.32, "the perfect crystal's states there": 0.23, "energy over the perfect crystal, eV per atom": 0.123}, "PBEsol": {"the residual resistivity, in µΩ·cm": 159, "the same from each cell alone, µΩ·cm": [169, 173, 137], "the same from η of 0.2 to 0.6 eV, µΩ·cm": 163, "the same for the perfect crystal, which should give zero, µΩ·cm": 0.7, "states at the Fermi level, per eV and atom": 0.35, "the perfect crystal's states there": 0.25, "energy over the perfect crystal, eV per atom": 0.117}, "LDA": {"the residual resistivity, in µΩ·cm": 157, "the same from each cell alone, µΩ·cm": [166, 170, 135], "the same from η of 0.2 to 0.6 eV, µΩ·cm": 161, "the same for the perfect crystal, which should give zero, µΩ·cm": 0.7, "states at the Fermi level, per eV and atom": 0.35, "the perfect crystal's states there": 0.25, "energy over the perfect crystal, eV per atom": 0.12}}, "the methods' range, as % of their mean": 6, "the relaxed cells, in PBEsol": {"density, g/cm³": 8.12, "the perfect crystal's density, g/cm³": 8.22, "swelling over the perfect crystal with as many sites, % by volume (unsure by 0.5 points or more)": 1.3, "the largest principal strain of any cell against the perfect crystal, at equal volumes, % (unsure by up to 2 points)": 0.4, "rms move of the atoms from their sites, Å": 0.08, "shortest and typical distance from an atom of the first element to the nearest of the second, Å": {"Al–Al": [2.53, 2.92], "Al–Rh": [2.33, 2.53], "Rh–Rh": [2.6, 2.94]}}, "the first cell": {"vectors, Å": [[0.008, -11.989, 5.966], [2.989, -5.989, -11.917], [14.878, 2.981, 2.97]], "atoms, Å": [["Al", 4.47, -10.48, -7.46], ["Al", 4.42, -16.48, -4.46], ["Al", 4.48, -13.49, -4.46], ["Al", 4.48, -13.48, -1.47], ["Al", 4.47, -10.49, -4.46], ["Al", 4.52, -10.54, -1.52], ["Al", 4.53, -10.53, 1.53], ["Al", 4.46, -10.45, 4.46], ["Al", 4.43, -7.58, -7.5], ["Al", 4.43, -7.57, -4.42], ["Al", 4.53, -7.44, -1.51], ["Al", 2.99, -8.98, 0.0], ["Al", 4.53, -7.44, 1.52], ["Al", 4.46, -7.5, 4.48], ["Al", 4.44, -4.43, -7.48], ["Al", 4.46, -4.41, -4.4], ["Al", 4.42, -4.56, -1.53], ["Al", 4.44, -4.54, 1.55], ["Al", 7.44, -10.5, -7.42], ["Al", 4.49, -13.49, 1.5], ["Al", 4.44, -1.41, -1.52], ["Al", 4.54, -1.45, 1.51], ["Al", 7.45, -16.47, -4.46], ["Al", 7.46, -13.48, -4.47], ["Al", 7.45, -13.48, -1.49], ["Al", 7.45, -10.49, -4.47], ["Al", 7.45, -10.5, -1.48], ["Al", 7.44, -10.49, 1.48], ["Al", 7.44, -10.45, 4.47], ["Al", 7.5, -7.54, -7.48], ["Al", 7.48, -7.56, -4.43], ["Al", 7.43, -7.51, -1.48], ["Al", 7.5, -7.5, 1.49], ["Al", 7.44, -7.49, 4.48], ["Al", 10.44, -13.48, -4.47], ["Al", 7.49, -4.44, -7.49], ["Al", 5.95, -6.0, -5.95], ["Al", 7.47, -4.44, -4.43], ["Al", 7.52, -4.6, -1.56], ["Al", 7.51, -4.47, 1.57], ["Al", 10.45, -10.47, -7.43], ["Al", 7.45, -13.5, 1.51], ["Al", 7.63, -1.46, -1.4], ["Al", 5.96, -3.07, -0.08], ["Al", 10.46, -7.51, -7.51], ["Al", 10.4, -4.5, -10.41], ["Al", 10.43, -13.49, -1.48], ["Al", 10.44, -10.49, -4.47], ["Al", 10.43, -10.51, -1.49], ["Al", 10.43, -10.43, 1.48], ["Al", 10.43, -10.54, 4.46], ["Al", 10.41, -7.52, -4.48], ["Al", 10.43, -7.52, -1.43], ["Al", 10.43, -7.51, 4.41], ["Al", 13.4, -13.49, -4.48], ["Al", 10.4, -4.5, -7.47], ["Al", 10.38, -4.5, -4.48], ["Al", 10.46, -4.53, -1.53], ["Al", 10.44, -4.62, 1.5], ["Al", 10.43, -4.47, 4.47], ["Al", 10.41, -1.49, -4.42], ["Al", 10.33, -1.51, 1.41], ["Al", 10.4, 1.49, 1.49], ["Al", 13.46, -13.52, -1.47], ["Al", 13.38, -10.52, -4.46], ["Al", 13.4, -10.51, -1.5], ["Al", 13.4, -10.51, 1.49], ["Al", 13.42, -10.52, 4.46], ["Al", 13.38, -7.52, -4.56], ["Al", 13.42, -7.5, -1.52], ["Al", 13.34, -7.52, 1.49], ["Al", 13.41, -7.51, 4.47], ["Al", 13.39, -7.51, 7.52], ["Al", 13.32, -4.59, -7.52], ["Al", 13.29, -4.47, -4.42], ["Al", 13.41, -4.52, -1.52], ["Al", 13.41, -4.51, 1.5], ["Al", 13.4, -4.53, 4.45], ["Al", 16.39, -10.54, -4.45], ["Al", 13.38, -1.51, -4.48], ["Al", 13.33, -1.51, -1.5], ["Al", 13.34, -1.58, 1.39], ["Al", 13.26, -1.64, 4.5], ["Al", 13.37, 1.57, 1.41], ["Al", 16.4, -4.26, -7.49], ["Al", 16.37, -10.55, -1.5], ["Al", 16.38, -10.5, 1.5], ["Al", 1.5, -13.5, 1.49], ["Al", 16.42, -7.58, -4.43], ["Al", 16.37, -7.51, -1.49], ["Al", 1.45, -10.54, -1.52], ["Al", 1.46, -10.52, 1.52], ["Al", 1.51, -10.47, 4.47], ["Al", 15.01, -5.86, -5.9], ["Al", 16.48, -4.41, -4.37], ["Al", 16.37, -4.52, -1.51], ["Al", 1.44, -7.44, -1.52], ["Al", 1.44, -7.45, 1.52], ["Al", 4.48, -13.5, -7.44], ["Al", 16.36, -1.52, -4.56], ["Al", 1.49, -4.49, -4.48], ["Al", 1.53, -4.5, -1.49], ["Al", 1.53, -4.51, 1.51], ["Al", 1.53, -1.49, -1.5], ["Al", 14.77, -0.03, 3.0], ["Al", 4.55, -7.46, -10.4], ["Rh", 2.99, -11.98, -8.93], ["Rh", 0.07, -0.06, -0.06], ["Rh", 3.02, -14.95, -5.97], ["Rh", 3.01, -14.93, -2.95], ["Rh", 3.0, -11.99, -5.94], ["Rh", 2.99, -11.98, -2.98], ["Rh", 2.99, -11.95, 0.01], ["Rh", 2.98, -11.97, 2.96], ["Rh", 2.87, -9.0, -9.03], ["Rh", 2.98, -9.01, -5.94], ["Rh", 2.98, -9.0, -2.89], ["Rh", 2.99, -8.98, 2.91], ["Rh", 3.06, -6.02, -8.88], ["Rh", 3.09, -5.98, -5.92], ["Rh", 2.98, -6.01, -2.99], ["Rh", 2.98, -6.03, 0.01], ["Rh", 2.97, -6.01, 3.01], ["Rh", 2.98, -3.0, -5.94], ["Rh", 2.98, -2.98, -2.96], ["Rh", 3.07, -2.97, 0.02], ["Rh", 2.99, 0.02, 0.0], ["Rh", 5.97, -14.98, -5.95], ["Rh", 5.97, -14.97, -2.98], ["Rh", 5.96, -11.99, -5.95], ["Rh", 5.98, -12.0, -2.99], ["Rh", 5.97, -12.0, 0.0], ["Rh", 5.98, -11.99, 2.99], ["Rh", 5.96, -8.99, -8.94], ["Rh", 5.95, -8.97, -5.96], ["Rh", 5.96, -9.01, -2.97], ["Rh", 5.9, -8.99, 0.0], ["Rh", 5.95, -8.98, 2.97], ["Rh", 5.95, -8.94, 5.96], ["Rh", 5.97, -5.98, -8.86], ["Rh", 5.97, -6.0, -3.06], ["Rh", 5.96, -5.92, 0.02], ["Rh", 5.96, -6.0, 3.01], ["Rh", 5.96, -3.02, -5.96], ["Rh", 5.97, -2.98, -2.85], ["Rh", 7.3, -1.68, 1.26], ["Rh", 5.93, -3.06, 3.06], ["Rh", 5.91, 0.13, -0.05], ["Rh", 8.94, -14.95, -2.99], ["Rh", 8.94, -11.98, -5.95], ["Rh", 8.94, -11.99, -2.98], ["Rh", 8.94, -12.0, -0.01], ["Rh", 8.92, -11.95, 2.93], ["Rh", 8.93, -9.01, -5.93], ["Rh", 8.95, -9.02, -2.96], ["Rh", 8.9, -9.04, -0.03], ["Rh", 10.44, -7.51, 1.49], ["Rh", 8.9, -9.02, 3.01], ["Rh", 8.93, -8.94, 5.96], ["Rh", 8.92, -5.97, -8.93], ["Rh", 8.81, -6.0, -5.95], ["Rh", 8.95, -6.05, -3.01], ["Rh", 8.89, -6.06, -0.03], ["Rh", 8.92, -5.99, 3.03], ["Rh", 8.92, -2.98, -5.97], ["Rh", 8.92, -3.03, -3.01], ["Rh", 10.37, -1.48, -1.4], ["Rh", 9.01, -3.24, -0.03], ["Rh", 8.98, -3.0, 3.0], ["Rh", 13.65, -7.24, -7.23], ["Rh", 8.9, 0.18, 0.02], ["Rh", 11.9, -14.97, -2.98], ["Rh", 11.92, -11.99, -5.95], ["Rh", 11.9, -12.0, -2.97], ["Rh", 11.9, -12.01, -0.01], ["Rh", 11.93, -11.98, 2.95], ["Rh", 11.91, -9.0, -5.95], ["Rh", 11.91, -9.0, -2.99], ["Rh", 11.96, -9.04, -0.05], ["Rh", 11.96, -9.04, 3.01], ["Rh", 11.9, -8.98, 5.94], ["Rh", 11.88, -6.0, -8.97], ["Rh", 11.75, -5.97, -5.93], ["Rh", 11.91, -6.04, -2.99], ["Rh", 11.98, -6.01, -0.04], ["Rh", 11.96, -6.0, 3.02], ["Rh", 11.92, -6.05, 5.96], ["Rh", 11.88, -3.0, -5.98], ["Rh", 11.89, -3.02, -2.99], ["Rh", 11.94, -3.09, -0.02], ["Rh", 11.9, -3.02, 2.94], ["Rh", 11.95, 0.05, -0.01], ["Rh", 12.06, 0.01, 2.86], ["Rh", 14.82, -15.02, -3.02], ["Rh", 16.37, -13.54, -1.48], ["Rh", 14.85, -11.98, -3.0], ["Rh", 14.86, -11.97, 0.02], ["Rh", 14.91, -12.02, 2.97], ["Rh", 14.92, -9.15, -5.9], ["Rh", 14.89, -9.0, -2.97], ["Rh", 14.89, -9.0, -0.02], ["Rh", 14.9, -9.02, 2.97], ["Rh", 14.89, -9.01, 5.94], ["Rh", 14.9, -6.01, -3.09], ["Rh", 14.9, -6.01, -0.02], ["Rh", 14.95, -6.02, 2.97], ["Rh", 14.89, -6.02, 5.95], ["Rh", 14.82, -3.17, -5.93], ["Rh", 14.89, -3.0, -2.98], ["Rh", 14.9, -3.0, -0.03], ["Rh", 14.89, -2.95, 2.97], ["Rh", 14.9, -0.02, 0.03]]}, "run_times": ["relaxations with the learned potential PET-MAD, and not DFT, 4 runs (212 atoms): 36 to 44 s each on 4 vCPUs (AMD EPYC).", "PBEsol relaxation, in VASP, 4 runs (212 atoms): 643 to 1,723 s each on 32 vCPUs (AMD EPYC).", "r²SCAN single point with optical matrix elements, in VASP, 6 runs (212 atoms): 1,139 to 2,854 s each on 32 vCPUs (AMD EPYC, Intel Xeon).", "PBEsol single point with optical matrix elements, in VASP, 6 runs (212 atoms): 793 to 2,042 s each on 32 vCPUs (AMD EPYC, Intel Xeon).", "LDA single point with optical matrix elements, in VASP, 6 runs (212 atoms): 850 to 2,679 s each on 32 vCPUs (AMD EPYC, Intel Xeon)."]}